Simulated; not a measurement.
{"formula": "YRh4Sn3", "space_group": "R-3m", "property": "Mössbauer parameters", "of": {"nucleus": "119Sn"}, "method": {"name": "r²SCAN", "program": "dft", "known_error": "In our tests its isomer shifts missed 27 measured ones by 0.12 mm/s on average, and its splittings were typically a quarter off, and too large for tin(II)."}, "notes": ["The parameters are for atoms at rest. Velocities are for the γ ray of 23.87 keV. The splitting has the sign of eQVzz, for the excited level's tabulated quadrupole moment Q of −132 mb (Stone, IAEA, INDC(NDS)-0833, 2021). A site's number counts its element's sites in the structure's order.", "The isomer shift is against CaSnO₃ or SnO₂, from the density at the nucleus by a straight line that is fitted to the measured shifts of 27 sites. How well it ranks similar crystals hasn't been tested.", "Spin–orbit coupling is left out, which can move the gradients at and beside Sn. In our tests it moved some heavy elements' by next to nothing, and Bi's in Bi₂Se₃ by over half."], "values": {"sites": {"Sn1": {"isomer_shift_mm_per_s": 1.35, "quadrupole_splitting_mm_per_s": 0.85, "Vzz_1e21_V_per_m2": -10.3, "asymmetry": 0, "Vzz_axis": "along c (towards a neighbouring Rh)"}, "Sn2": {"isomer_shift_mm_per_s": 1.5, "quadrupole_splitting_mm_per_s": -1.6, "Vzz_1e21_V_per_m2": 19.3, "asymmetry": 0, "Vzz_axis": "along c (towards a neighbouring Rh)"}}, "mean_isomer_shift_mm_per_s": 1.45}, "structure": {"cell": {"a": 4.548, "c": 23.962}, "sites": [["Y", "3a", 0, 0, 0], ["Rh", "6c", 0, 0, 0.1307], ["Rh", "6c", 0, 0, 0.3939], ["Sn", "3b", 0, 0, 0.5], ["Sn", "6c", 0, 0, 0.2542]], "relaxed_in": "r²SCAN", "starting_structure": "a calculated one from the Alexandria database"}, "ground_state": {"method": "r²SCAN", "program": "dft", "energy_above_hull_meV_per_atom": 73, "magnetic_order": "none"}, "notes_on_the_results": {"notes": ["By Löwdin's projections, Sn1's valence shell holds 1.25 s and 2.57 p electrons, of which the p orbital along the axis of Vzz holds 0.85 electrons, and the two across it 0.86 each on average; Sn2's valence shell holds 1.29 s and 2.76 p electrons, of which the p orbital along the axis of Vzz holds 0.84 electrons, and the two across it 0.96 each on average. These counts move charge from anions to cations, so they compare only between sites with like neighbours, and to about 0.03 electron. In our tests an imbalance of under 0.2 electron followed the gradient poorly. In a few test crystals an s electron was worth about +3.6 mm/s of shift, and a p electron −0.4."]}, "run_times": {"this_property": ["r²SCAN single point with electric field gradients (8 atoms, 2,916 k-points): 15 s on 16 vCPUs (AMD EPYC).", "r²SCAN single point with electric field gradients (8 atoms, 1,372 k-points): 24 s on 4 vCPUs (AMD EPYC).", "r²SCAN single point (8 atoms, 784 k-points): 26 s on 4 vCPUs (AMD EPYC).", "Together these used 7.3 vCPU-minutes."]}}